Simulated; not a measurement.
{"material": "monolayer GeS on Ga(010)", "family": "contacts to monolayer semiconductors", "design": {"channel": "GeS", "contact": "Ga", "face": null}, "system": "monolayer GeS on Ga(010)", "channel": "GeS", "contact": "Ga", "contact_structure": "α-gallium", "contact_face": "(010)", "method": "One unstrained sheet on a slab of the contact, relaxed in r²SCAN+rVV10 by our DFT code, with 0.1 eV of Gaussian smearing, from a structure that the learned potential PET-MAD had chosen and relaxed. The free sheet's HSE06 band edges, with spin–orbit shifts from r²SCAN in VASP, are placed by the electrostatic potential at the sheet's innermost atoms. The values are the cells' weighted mean.", "check_against_measurements": {"summary": "Against published spectra of 18 monolayers on clean conductors (such as those of Bruix et al.), hole barriers were 0.20 eV off (root mean square, and 0.64 at worst), and the change from one channel to another 0.13 eV off, while three monolayer transistors' electron barriers (Xing et al. and Liu et al.) were 0.16 to 0.63 eV under the calculated ones. The change from one contact to another is much less sure: in those spectra it was 0.23 eV off, no better than predicting no change (0.20), and in devices, mostly of thicker flakes that were calculated as one sheet, it was 0.34 eV off against 0.42, a gain that rests on one laboratory's series, with only 5 of 14 large calculated changes measured at half their size or more. One more measured contact gave no result, as its relaxation didn't settle. A later comparison, with one spectrum each of MoSSe, WSSe, PtTe₂, phosphorene, arsenene and PbI₂ (such as that of Sakano et al.), was worse: their hole barriers were 0.38 eV off (0.73 for phosphorene), and a change of channel 0.41 eV, against 0.73 for predicting none. Beyond those, only the dichalcogenides of Mo and W, PtSe₂, InSe and GaSe were compared. The other properties, the metallic compounds and most of the other contacts weren't.", "properties": {"electron barrier": {"bar": "missed, with an error of 0.23 eV in a change of contact in spectra, against 0.20 for predicting no change, though it met the bar in devices and, over all the spectra, for a change of channel", "least_change_taken_as_resolved": "0.45 eV"}, "hole barrier": {"bar": "missed, with an error of 0.23 eV in a change of contact in spectra, against 0.20 for predicting no change, though it met the bar in devices and, over all the spectra, for a change of channel", "least_change_taken_as_resolved": "0.45 eV"}}, "failed": {"a barrier's change between two contacts, against spectra": "an error in a change of 0.23 eV, against a bar of 0.40 and 0.20 for predicting no change, though it beat that against devices"}}, "limits": "This is an ideal, clean and static contact to an undoped sheet, unlike a metal that is evaporated straight onto one. The free sheet's edges are moved rigidly, which leaves out the contact's screening of the gap and the mixing of their states. Barriers read from transistors can be far lower. Only pure Fe, Co and Ni have spin, and no charge density wave is looked for, though a contact's free top layer can relax into one. The sheet can shift one thin slab's work function by up to about 0.3 eV.", "caution": "Some of these results are doubtful; see the notes after them.", "definitions": "The electron barrier is the sheet's conduction edge less the Fermi level, and the hole barrier the Fermi level less its valence edge. The spacing is between the two facing planes of atoms. The work of separation parts the two without letting either relax.", "free_sheet": {"structure": "puckered", "lattice_A": [3.532, 4.607], "ionisation_energy_eV": 5.555, "electron_affinity_eV": 3.155}, "values": {"electron_barrier_eV": 0.961, "hole_barrier_eV": 1.438, "work_function_of_slab_underside_eV": 4.836, "vacuum_level_change_on_adding_sheet_eV": -0.53, "rigid_work_of_separation_J_per_m2": 1.017, "spacing_between_outer_planes_A": 2.418}, "cells": [{"contact_thickness": "6 planes", "contact_strains": [0.0229, -0.0065], "area_A2": 81.37, "weight": 0.5, "values": {"electron_barrier_eV": 0.972, "hole_barrier_eV": 1.427, "work_function_of_slab_underside_eV": 4.788, "vacuum_level_change_on_adding_sheet_eV": -0.485, "rigid_work_of_separation_J_per_m2": 0.978, "spacing_between_outer_planes_A": 2.43}, "largest_force_eV_per_A": 0.011, "structure_from_learned_potential": {"cell_A": [[0.0, 4.607, 0.0], [-17.662, 0.0, 0.0], [0.0, 0.0, 28.723]], "symbols": ["Ge", "Ge", "S", "S", "Ge", "Ge", "S", "S", "Ge", "Ge", "S", "S", "Ge", "Ge", "S", "S", "Ge", "Ge", "S", "S", "Ga", "Ga", "Ga", "Ga", "Ga", "Ga", "Ga", "Ga", "Ga", "Ga", "Ga", "Ga", "Ga", "Ga", "Ga", "Ga", "Ga", "Ga", "Ga", "Ga", "Ga", "Ga", "Ga", "Ga", "Ga", "Ga", "Ga", "Ga", "Ga", "Ga", "Ga", "Ga", "Ga", "Ga", "Ga", "Ga", "Ga", "Ga", "Ga", "Ga", "Ga", "Ga", "Ga", "Ga", "Ga", "Ga", "Ga", "Ga"], "positions_A": [[-18.829, 2.312, 18.883], [-16.739, 4.6, 21.155], [-18.46, 3.014, 21.198], [-16.937, 5.248, 18.748], [-15.209, 2.17, 18.339], [-13.268, 4.584, 20.845], [-14.994, 2.995, 20.588], [-13.249, 5.304, 18.422], [-11.296, 2.176, 18.37], [-9.78, 4.601, 21.201], [-11.528, 3.002, 20.62], [-9.58, 5.251, 18.805], [-7.692, 2.314, 18.919], [-6.152, 4.624, 21.723], [-8.047, 3.018, 21.233], [-6.229, 5.174, 19.335], [-4.43, 1.692, 18.197], [-2.686, 4.623, 21.71], [-4.418, 3.103, 21.436], [-2.623, 5.172, 19.321], [-0.12, -0.079, 16.025], [-4.427, -0.072, 16.362], [-8.71, -0.058, 16.07], [-13.232, -0.107, 15.885], [-15.527, 3.159, 15.944], [-2.225, 3.003, 16.423], [-6.631, 2.998, 16.451], [-10.94, 3.15, 15.971], [-0.241, 2.209, 14.689], [-4.436, 2.43, 14.736], [-8.59, 2.228, 14.698], [-13.228, 2.171, 14.668], [-15.588, 0.896, 14.678], [-2.432, 0.747, 14.773], [-6.423, 0.734, 14.774], [-10.878, 0.886, 14.684], [-15.455, 0.0, 12.345], [-2.208, 0.0, 12.345], [-6.623, 0.0, 12.345], [-11.039, 0.0, 12.345], [-13.247, 3.087, 12.345], [-17.662, 3.087, 12.345], [-4.416, 3.087, 12.345], [-8.831, 3.087, 12.345], [-15.455, 2.303, 10.907], [-2.208, 2.303, 10.907], [-6.623, 2.303, 10.907], [-11.039, 2.303, 10.907], [-13.247, 0.784, 10.907], [-17.662, 0.784, 10.907], [-4.416, 0.784, 10.907], [-8.831, 0.784, 10.907], [-13.247, 0.0, 8.491], [-17.662, 0.0, 8.491], [-4.416, 0.0, 8.491], [-8.831, 0.0, 8.491], [-11.039, 3.087, 8.491], [-15.455, 3.087, 8.491], [-2.208, 3.087, 8.491], [-6.623, 3.087, 8.491], [-13.247, 2.303, 7.0], [-17.662, 2.303, 7.0], [-4.416, 2.303, 7.0], [-8.831, 2.303, 7.0], [-11.039, 0.784, 7.0], [-15.455, 0.784, 7.0], [-2.208, 0.784, 7.0], [-6.623, 0.784, 7.0]]}, "structure_after_dft": {"cell_A": [[0.0, 4.607, 0.0], [-17.662, 0.0, 0.0], [0.0, 0.0, 28.723]], "symbols": ["Ge", "Ge", "S", "S", "Ge", "Ge", "S", "S", "Ge", "Ge", "S", "S", "Ge", "Ge", "S", "S", "Ge", "Ge", "S", "S", "Ga", "Ga", "Ga", "Ga", "Ga", "Ga", "Ga", "Ga", "Ga", "Ga", "Ga", "Ga", "Ga", "Ga", "Ga", "Ga", "Ga", "Ga", "Ga", "Ga", "Ga", "Ga", "Ga", "Ga", "Ga", "Ga", "Ga", "Ga", "Ga", "Ga", "Ga", "Ga", "Ga", "Ga", "Ga", "Ga", "Ga", "Ga", "Ga", "Ga", "Ga", "Ga", "Ga", "Ga", "Ga", "Ga", "Ga", "Ga"], "positions_A": [[-18.8, 2.331, 18.9], [-16.741, 4.583, 21.154], [-18.474, 3.001, 21.243], [-16.923, 5.229, 18.754], [-15.205, 2.186, 18.389], [-13.254, 4.557, 20.838], [-14.992, 2.955, 20.635], [-13.251, 5.286, 18.411], [-11.296, 2.188, 18.396], [-9.766, 4.584, 21.166], [-11.516, 2.956, 20.644], [-9.584, 5.226, 18.765], [-7.712, 2.333, 18.908], [-6.142, 4.602, 21.672], [-8.032, 3.004, 21.254], [-6.241, 5.166, 19.3], [-4.424, 1.707, 18.187], [-2.699, 4.6, 21.669], [-4.422, 3.068, 21.326], [-2.604, 5.164, 19.296], [-0.166, -0.131, 16.014], [-4.422, 0.008, 16.304], [-8.669, -0.128, 16.022], [-13.245, -0.144, 15.892], [-15.544, 3.133, 15.94], [-2.322, 3.022, 16.44], [-6.52, 3.018, 16.449], [-10.948, 3.132, 15.945], [-0.245, 2.172, 14.714], [-4.425, 2.435, 14.73], [-8.59, 2.176, 14.715], [-13.245, 2.136, 14.688], [-15.601, 0.847, 14.737], [-2.426, 0.769, 14.773], [-6.417, 0.764, 14.772], [-10.891, 0.847, 14.738], [-15.455, 0.0, 12.352], [-2.208, 0.0, 12.352], [-6.623, 0.0, 12.352], [-11.039, 0.0, 12.352], [-13.247, 3.087, 12.352], [-17.662, 3.087, 12.352], [-4.416, 3.087, 12.352], [-8.831, 3.087, 12.352], [-15.455, 2.303, 10.928], [-2.208, 2.303, 10.928], [-6.623, 2.303, 10.928], [-11.039, 2.303, 10.928], [-13.247, 0.784, 10.928], [-17.662, 0.784, 10.928], [-4.416, 0.784, 10.928], [-8.831, 0.784, 10.928], [-13.247, 0.0, 8.519], [-17.662, 0.0, 8.519], [-4.416, 0.0, 8.519], [-8.831, 0.0, 8.519], [-11.039, 3.087, 8.519], [-15.455, 3.087, 8.519], [-2.208, 3.087, 8.519], [-6.623, 3.087, 8.519], [-13.247, 2.303, 6.966], [-17.662, 2.303, 6.966], [-4.416, 2.303, 6.966], [-8.831, 2.303, 6.966], [-11.039, 0.784, 6.966], [-15.455, 0.784, 6.966], [-2.208, 0.784, 6.966], [-6.623, 0.784, 6.966]]}}, {"contact_thickness": "8 planes", "contact_strains": [0.0229, -0.0065], "area_A2": 81.37, "weight": 0.5, "values": {"electron_barrier_eV": 0.951, "hole_barrier_eV": 1.449, "work_function_of_slab_underside_eV": 4.884, "vacuum_level_change_on_adding_sheet_eV": -0.575, "rigid_work_of_separation_J_per_m2": 1.057, "spacing_between_outer_planes_A": 2.405}, "largest_force_eV_per_A": 0.021, "structure_from_learned_potential": {"cell_A": [[0.0, 4.607, 0.0], [-17.662, 0.0, 0.0], [0.0, 0.0, 32.5]], "symbols": ["Ge", "Ge", "S", "S", "Ge", "Ge", "S", "S", "Ge", "Ge", "S", "S", "Ge", "Ge", "S", "S", "Ge", "Ge", "S", "S", "Ga", "Ga", "Ga", "Ga", "Ga", "Ga", "Ga", "Ga", "Ga", "Ga", "Ga", "Ga", "Ga", "Ga", "Ga", "Ga", "Ga", "Ga", "Ga", "Ga", "Ga", "Ga", "Ga", "Ga", "Ga", "Ga", "Ga", "Ga", "Ga", "Ga", "Ga", "Ga", "Ga", "Ga", "Ga", "Ga", "Ga", "Ga", "Ga", "Ga", "Ga", "Ga", "Ga", "Ga", "Ga", "Ga", "Ga", "Ga", "Ga", "Ga", "Ga", "Ga", "Ga", "Ga", "Ga", "Ga", "Ga", "Ga", "Ga", "Ga", "Ga", "Ga", "Ga", "Ga"], "positions_A": [[-18.826, 2.307, 22.658], [-16.734, 4.593, 24.932], [-18.455, 3.009, 24.974], [-16.931, 5.239, 22.522], [-15.205, 2.164, 22.12], [-13.259, 4.572, 24.625], [-14.988, 2.986, 24.37], [-13.244, 5.297, 22.199], [-11.289, 2.167, 22.146], [-9.772, 4.594, 24.975], [-11.519, 2.991, 24.397], [-9.572, 5.241, 22.574], [-7.681, 2.309, 22.695], [-6.145, 4.618, 25.5], [-8.04, 3.011, 25.012], [-6.22, 5.168, 23.111], [-4.423, 1.692, 21.974], [-2.68, 4.62, 25.483], [-4.411, 3.098, 25.215], [-2.618, 5.166, 23.092], [-0.113, -0.07, 19.816], [-4.424, -0.058, 20.123], [-8.71, -0.053, 19.852], [-13.231, -0.1, 19.676], [-15.521, 3.156, 19.729], [-2.223, 3.011, 20.202], [-6.623, 3.005, 20.225], [-10.942, 3.149, 19.753], [-0.224, 2.221, 18.481], [-4.428, 2.43, 18.519], [-8.602, 2.236, 18.487], [-13.231, 2.181, 18.457], [-15.58, 0.888, 18.463], [-2.415, 0.755, 18.552], [-6.429, 0.745, 18.552], [-10.886, 0.882, 18.468], [-15.455, 0.0, 16.133], [-2.208, 0.0, 16.133], [-6.623, 0.0, 16.133], [-11.039, 0.0, 16.133], [-13.247, 3.087, 16.133], [-17.662, 3.087, 16.133], [-4.416, 3.087, 16.133], [-8.831, 3.087, 16.133], [-15.455, 2.303, 14.717], [-2.208, 2.303, 14.717], [-6.623, 2.303, 14.717], [-11.039, 2.303, 14.717], [-13.247, 0.784, 14.717], [-17.662, 0.784, 14.717], [-4.416, 0.784, 14.717], [-8.831, 0.784, 14.717], [-13.247, 0.0, 12.344], [-17.662, 0.0, 12.344], [-4.416, 0.0, 12.344], [-8.831, 0.0, 12.344], [-11.039, 3.087, 12.344], [-15.455, 3.087, 12.344], [-2.208, 3.087, 12.344], [-6.623, 3.087, 12.344], [-13.247, 2.303, 10.907], [-17.662, 2.303, 10.907], [-4.416, 2.303, 10.907], [-8.831, 2.303, 10.907], [-11.039, 0.784, 10.907], [-15.455, 0.784, 10.907], [-2.208, 0.784, 10.907], [-6.623, 0.784, 10.907], [-11.039, 0.0, 8.494], [-15.455, 0.0, 8.494], [-2.208, 0.0, 8.494], [-6.623, 0.0, 8.494], [-8.831, 3.087, 8.494], [-13.247, 3.087, 8.494], [0.0, 3.087, 8.494], [-4.416, 3.087, 8.494], [-11.039, 2.303, 7.0], [-15.455, 2.303, 7.0], [-2.208, 2.303, 7.0], [-6.623, 2.303, 7.0], [-8.831, 0.784, 7.0], [-13.247, 0.784, 7.0], [0.0, 0.784, 7.0], [-4.416, 0.784, 7.0]]}, "structure_after_dft": {"cell_A": [[0.0, 4.607, 0.0], [-17.662, 0.0, 0.0], [0.0, 0.0, 32.5]], "symbols": ["Ge", "Ge", "S", "S", "Ge", "Ge", "S", "S", "Ge", "Ge", "S", "S", "Ge", "Ge", "S", "S", "Ge", "Ge", "S", "S", "Ga", "Ga", "Ga", "Ga", "Ga", "Ga", "Ga", "Ga", "Ga", "Ga", "Ga", "Ga", "Ga", "Ga", "Ga", "Ga", "Ga", "Ga", "Ga", "Ga", "Ga", "Ga", "Ga", "Ga", "Ga", "Ga", "Ga", "Ga", "Ga", "Ga", "Ga", "Ga", "Ga", "Ga", "Ga", "Ga", "Ga", "Ga", "Ga", "Ga", "Ga", "Ga", "Ga", "Ga", "Ga", "Ga", "Ga", "Ga", "Ga", "Ga", "Ga", "Ga", "Ga", "Ga", "Ga", "Ga", "Ga", "Ga", "Ga", "Ga", "Ga", "Ga", "Ga", "Ga"], "positions_A": [[-18.804, 2.334, 22.67], [-16.736, 4.562, 24.89], [-18.462, 2.998, 25.04], [-16.939, 5.183, 22.459], [-15.235, 2.152, 22.106], [-13.249, 4.517, 24.546], [-14.994, 2.922, 24.34], [-13.248, 5.285, 22.124], [-11.26, 2.153, 22.108], [-9.762, 4.562, 24.895], [-11.504, 2.923, 24.342], [-9.558, 5.182, 22.462], [-7.696, 2.336, 22.673], [-6.146, 4.605, 25.456], [-8.035, 2.999, 25.044], [-6.238, 5.158, 23.079], [-4.418, 1.722, 21.991], [-2.688, 4.604, 25.456], [-4.418, 3.073, 25.125], [-2.597, 5.157, 23.078], [-0.173, -0.116, 19.806], [-4.417, 0.045, 20.084], [-8.657, -0.115, 19.809], [-13.245, -0.137, 19.658], [-15.538, 3.141, 19.689], [-2.334, 3.023, 20.248], [-6.498, 3.021, 20.251], [-10.953, 3.142, 19.691], [-0.259, 2.188, 18.508], [-4.418, 2.456, 18.529], [-8.572, 2.19, 18.508], [-13.246, 2.135, 18.47], [-15.616, 0.859, 18.511], [-2.428, 0.776, 18.547], [-6.406, 0.775, 18.547], [-10.875, 0.86, 18.511], [-15.455, 0.0, 16.149], [-2.208, 0.0, 16.149], [-6.623, 0.0, 16.149], [-11.039, 0.0, 16.149], [-13.247, 3.087, 16.149], [-17.662, 3.087, 16.149], [-4.416, 3.087, 16.149], [-8.831, 3.087, 16.149], [-15.455, 2.303, 14.751], [-2.208, 2.303, 14.751], [-6.623, 2.303, 14.751], [-11.039, 2.303, 14.751], [-13.247, 0.784, 14.751], [-17.662, 0.784, 14.751], [-4.416, 0.784, 14.751], [-8.831, 0.784, 14.751], [-13.247, 0.0, 12.37], [-17.662, 0.0, 12.37], [-4.416, 0.0, 12.37], [-8.831, 0.0, 12.37], [-11.039, 3.087, 12.37], [-15.455, 3.087, 12.37], [-2.208, 3.087, 12.37], [-6.623, 3.087, 12.37], [-13.247, 2.303, 10.943], [-17.662, 2.303, 10.943], [-4.416, 2.303, 10.943], [-8.831, 2.303, 10.943], [-11.039, 0.784, 10.943], [-15.455, 0.784, 10.943], [-2.208, 0.784, 10.943], [-6.623, 0.784, 10.943], [-11.039, 0.0, 8.537], [-15.455, 0.0, 8.537], [-2.208, 0.0, 8.537], [-6.623, 0.0, 8.537], [-8.831, 3.087, 8.537], [-13.247, 3.087, 8.537], [0.0, 3.087, 8.537], [-4.416, 3.087, 8.537], [-11.039, 2.303, 6.949], [-15.455, 2.303, 6.949], [-2.208, 2.303, 6.949], [-6.623, 2.303, 6.949], [-8.831, 0.784, 6.949], [-13.247, 0.784, 6.949], [0.0, 0.784, 6.949], [-4.416, 0.784, 6.949]]}}], "notes_on_the_results": {"notes": ["in the first cell, the atoms of the sheet's lowest plane lie from 2.06 to 2.78 Å over the contact's top plane, and the barriers are means over places that differ by up to 1.17 eV", "in the second cell, the atoms of the sheet's lowest plane lie from 2.09 to 2.77 Å over the contact's top plane, and the barriers are means over places that differ by up to 1.23 eV", "a bond in the sheet has changed by over 10%, so the barriers only say where the free sheet's edges would lie"]}, "run_times": ["starting structure from the learned potential PET-MAD, 2 runs (68 to 84 atoms): 54 to 67 s each on 16 vCPUs (Intel Xeon).", "r²SCAN+rVV10 relaxation in our DFT code, 2 runs (68 to 84 atoms): 420 to 2,250 s each on 16 vCPUs (AMD EPYC, Intel Xeon).", "r²SCAN+rVV10 single point in our DFT code, 2 runs (68 to 84 atoms): 117 to 123 s each on 60 vCPUs (AMD EPYC).", "r²SCAN+rVV10 single points on the whole and its two parts in our DFT code, 2 runs (68 to 84 atoms): 247 to 566 s each on 16 vCPUs (AMD EPYC)."]}